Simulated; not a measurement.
{"formula": "CeNi2Al3", "space_group": "P6/mmm", "property": "the elastic constants, and the bulk, shear and Young's moduli, in a hybrid", "method": {"name": "small strains in a hybrid, starting from the crystal as relaxed in r²SCAN0", "program": "dft", "run_in": "r²SCAN0", "in_general": "The crystal is strained slightly along each independent direction, in the hybrid that relaxed it and its own magnetic order. Each cell's atoms are relaxed on a coarse k-mesh, and r²SCAN's change of stress on a fine one corrects for that, except in a magnetic or correlated insulator, or where a strain nearly closes r²SCAN's gap. The moduli are Hill's means at 0 K. The DFT code relaxes the crystal and each strained cell's atoms, and gives the stresses. Our own scripts combine them and fit the constants."}, "caution": "Some of these results are doubtful; see the notes after them.", "values": {"bulk_modulus_in_GPa": null, "shear_modulus_in_GPa": null, "Young's_modulus_in_GPa": null}, "structure": {"cell": {"a": 5.334, "c": 3.992}, "sites": [["Ce", "1a", 0, 0, 0], ["Ni", "2c", "1/3", "2/3", 0], ["Al", "3g", 0.5, 0, 0.5]], "relaxed_in": "r²SCAN0", "starting_structure": "a calculated one from the Materials Project"}, "notes_on_the_results": {"notes": ["There are no reliable elastic constants in r²SCAN0. A strained cell lies 1.1 meV per atom higher than it would if its stress were linear in the strain, so the stresses give no reliable elastic constants. That can happen where a strain lets an open shell's orbitals or spins settle into another state, or where the crystal is near an instability.", "A linear fit to the stresses all the same gives, in GPa, C₁₁ = 198, C₁₂ = 60.5, C₁₃ = 61.6, C₃₃ = 214, C₄₄ = 82.0 (atoms relaxed under strains of about 2%, x along a and y in the plane of a and b, averaged over magnetic domains). Hill's mean of those gives a bulk modulus of 108 GPa and a shear modulus of 74.7 GPa. These numbers may be far off, and don't count as results."]}, "run_times": {"this_calculation": ["r²SCAN relaxation in a fixed cell for the elastic constants, 14 runs (6 atoms, 2,873 k-points, spin-polarised, 3 steps): 2.0 to 8.4 min each on 16 vCPUs, summing to 72 min.", "r²SCAN0 relaxation in a fixed cell for the elastic constants, 7 runs (6 atoms, 175 k-points, spin-polarised): from 5.2 min (4 steps) to 46 min (3 steps) on 16 vCPUs (AMD EPYC), summing to 1.9 h.", "r²SCAN single point for the elastic constants, 26 runs (6 atoms, spin-polarised): from 34 s (175 k-points) to 2.0 min (256 k-points) on 4 vCPUs (AMD EPYC), summing to 26 min.", "r²SCAN single point for the elastic constants, 14 runs (6 atoms, 2,873 k-points, spin-polarised): 94 s to 7.8 min each on 16 vCPUs, summing to 50 min.", "r²SCAN0 single point for the elastic constants, 6 runs (6 atoms, 256 k-points, spin-polarised): 5.9 to 18 min each on 16 vCPUs, summing to 72 min.", "Together these used 83 vCPU-hours."]}}